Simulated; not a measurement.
{"formula": "ZnO", "space_group": "P6_3mc", "property": "the electronic and static permittivities, Born charges and optical vibrations at Γ", "method": {"name": "the dielectric response, starting from the crystal as relaxed in r²SCAN+rVV10", "program": "our DFT code", "run_in": "r²SCAN+rVV10", "as_run": ["Our DFT code calculated the response to a field by perturbation theory in r²SCAN, and the vibrations at Γ from displacements in r²SCAN+rVV10, for the relaxed crystal."], "by_quantity": ["birefringence: r²SCAN, of the electrons alone, at long wavelengths; in size", "electronic permittivity: r²SCAN", "refractive index: r²SCAN, of the electrons alone, at long wavelengths"], "in_general": "Perturbation theory gives the electronic permittivity and, except in most magnets, the Born charges. Where it can't take the ground state's functional, another stands in. Harmonic vibrations give the ions' part. Against measurements, r²SCAN's electronic permittivity was typically 5% off (HSE06's 2%), at worst 31% high or 66% low, and the top frequency 3%. Across 120 crystals, r²SCAN's static permittivity was typically 4% off below 20, and 21% above. Our DFT code gives the electrons' response and force constants. A repeat uses VASP. Our own scripts take slopes where runs give only forces or Berry phases, impose symmetry and sum rules, find the modes, and apply Gonze and Lee's formulas.", "caveats": ["In our tests r²SCAN's ε∞ was 7% above measurement in GaAs, but 29% in Cu₂O, whose band edge has d states."]}, "notes": ["Our DFT code calculated the response to a field by perturbation theory in r²SCAN, and the vibrations at Γ from displacements in r²SCAN+rVV10, for the relaxed crystal."], "caution": "Some of these results are doubtful; see the notes after them.", "structure": {"cell": {"a": 3.226, "c": 5.194}, "sites": [["Zn", "2b", "1/3", "2/3", 0], ["O", "2b", "1/3", "2/3", 0.3799]], "relaxed_in": "r²SCAN+rVV10", "starting_structure": "a measured one from the Crystallography Open Database"}, "values": {"electronic_permittivity": "4.35 (in r²SCAN)", "static_permittivity": 8.9, "refractive_index": "2.087 (in r²SCAN)", "birefringence": "0.014 (in r²SCAN)", "lowest_optical_vibration_at_Γ_in_cm⁻¹": 90, "highest_vibration_at_Γ_without_the_longitudinal_shift_in_cm⁻¹": 549, "highest_vibration_at_Γ_with_the_longitudinal_shift_in_cm⁻¹": 573}, "notes_on_the_results": {"notes": ["Electronic permittivity ε∞, with the ions held: 4.33 in the plane of a and b and 4.39 along c, with a mean of 4.35. Well below the gap and above the vibrations, the mean gives a refractive index of 2.087, and the birefringence is 0.014, with the higher index for a field along c. In r²SCAN, whose gaps are usually too narrow, the least direct gap is only 1.19 eV, so the index and the figures that follow from it may be too large. In our tests r²SCAN's ε∞ was 7% above measurement in GaAs, but 29% in Cu₂O, whose band edge has d states.", "Born charges in e, as means over directions: Zn +2.10, O −2.10. For a shift and a field along c they are +2.13 and −2.13.", "Static permittivity, with the ions free and the cell held: 8.65 in the plane of a and b and 9.49 along c, with a mean of 8.93. Of the 4.58 that the ions add to the mean, 2.88 comes from the vibration at 406 cm⁻¹ (kinetic energy 80% O and 20% Zn) and 1.70 from that at 382 cm⁻¹ (80% O and 20% Zn). The polar vibrations' mean frequency, weighted by what each adds and taken over inverse squares, is 397 cm⁻¹.", "Optical vibrations at Γ, without the longitudinal shift, in cm⁻¹: 90 (×2), 260, 382*, 406* (×2), 438 (×2), 549. Those marked * are infrared-active. The lowest one's kinetic energy is 85% Zn and 15% O, and the highest one's 98% O. With the field that a long polar wave brings, the highest frequency in any direction is 573 cm⁻¹, and that vibration's kinetic energy is 80% O and 20% Zn."], "on_the_method": {"caveats": ["In r²SCAN, whose gaps are usually too narrow, the least direct gap is only 1.19 eV, so the index and the figures that follow from it may be too large."]}}, "run_times": {"this_calculation": ["Our DFT code, r²SCAN+rVV10 finite-difference Γ-point phonons with their ground state (4 atoms, 600 k-points): 65 s on 16 vCPUs (Intel Xeon).", "Our DFT code, r²SCAN DFPT permittivity and Born charges with their ground state (4 atoms, 600 k-points, 1,152-point k-mesh for the field's response in a reduced basis): 1.7 min on 4 vCPUs (Intel Xeon).", "Together these used 24 vCPU-minutes."]}}